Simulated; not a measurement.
{"formula": "Y2PdAg6", "space_group": "C2/m", "property": "Bader charges", "method": {"name": "r²SCAN, with Bader's analysis of the density", "program": "our DFT code", "known_error": "In our tests on over 100 crystals, our DFT code's and VASP's mean charges of an element differed by 0.01 e in the median, and by about 0.3 e at most, in perchlorates, where our DFT code's match a calculation with all the electrons."}, "notes": ["Sites are numbered by element in the order of the structure's list, and are given only where an element's atoms differ by 0.05 e or more.", "A Bader charge is not an oxidation state: in a salt it's usually smaller, and in an alloy it also counts how the atoms share the space.", "Our own script averages the atoms' charges, and gives any maximum of the density on a bond between two like atoms of a non-metal or metalloid to those atoms.", "Electrons between the atoms, as in an electride, count as an atom's unless the density has a maximum there."], "values": {"mean_charges_e": {"Y": 1.69, "Pd": -0.92, "Ag": -0.41}, "charges_of_unlike_sites_e": {"Ag1": -0.61, "Ag2": -0.41, "Ag3": -0.21}, "mean_basin_volumes_Å3": {"Y": 15.0, "Pd": 21.8, "Ag": 20.5}}, "structure": {"cell": {"a": 13.581, "b": 3.99, "c": 6.966, "beta": 112.17}, "sites": [["Y", "4i", 0.4413, 0, 0.6889], ["Pd", "2a", 0, 0, 0], ["Ag", "4i", 0.1109, 0, 0.6738], ["Ag", "4i", 0.2307, 0, 0.3226], ["Ag", "4i", 0.3293, 0, 0.0015]], "relaxed_in": "r²SCAN", "starting_structure": "a calculated one from the Alexandria database"}, "ground_state": {"method": "r²SCAN", "program": "our DFT code", "energy_above_hull_meV_per_atom": 68, "magnetic_order": "none"}, "run_times": {"this_property": ["Our DFT code, r²SCAN single point with Bader charges (9 atoms, 525 k-points): 13 s on 16 vCPUs (AMD EPYC)."]}}